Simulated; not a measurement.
{"material": "amorphous SiO₂/largely crystalline HfO₂ with an oxide layer of 75% Gd and 25% Dy", "family": "dipole layers between amorphous silica and largely crystalline hafnia", "design": {"dopant": "Dy", "codopant": "Gd", "share": 75}, "added_cations_1e14_per_cm2": {"Dy": 1.81, "Gd": 5.44}, "method": "Learned potentials made this structure. NEP89 quenched the two films, and PET-MAD relaxed them, and then, with every mass set to 25 u, melted the middle of the stack at 5000 K, held it at 3200 K for 4.5 ps, cooled it to 1400 K in 9 ps and then to 100 K, and relaxed it. r²SCAN in VASP at 420 eV (PAW, Γ point, dipole correction) then relaxed it for up to 12 steps, towards 0.12 eV/Å. Atoms tagged 0 stayed where the potentials put them, and those tagged 2 moved as one body. A threshold shift is the vacuum step of a blank, which is the same stack with a layer of HfO₂, less this stack's. The learned potential is poor for open 4f shells, so it melted Y in place of Dy, and only the DFT relaxation tells the two apart. There Dy is trivalent, with its 4f electrons held in the core, so their levels are left out of the gap. The learned potential is poor for open 4f shells, so it melted Y in place of Gd, and only the DFT relaxation tells the two apart. There Gd is trivalent, with its 4f electrons held in the core, so their levels are left out of the gap. Our DFT code has no PAW file of Eu, Gd or Yb with 4f in the core, so VASP calculated these cells. The undoped ones are our DFT code's.", "check_against_measurements": "This method missed its check: for six elements, differences between mean shifts were 0.32 V off, where 0.25 was allowed and predicting no change gives 0.44. That supports a large change's direction, and not its size. The other quantities are unchecked. Measured with Dy alone, in other stacks: about −0.25 V from a 1 nm cap, of which an unknown share reached the interface (Van Elshocht et al., Journal of Vacuum Science and Technology B 27, 209, 2009). Measured with Gd alone, in other stacks: about −0.35 V from a cap of unknown dose, though +0.11 V without the gate's silicon overlayer (Caraveo-Frescas et al., Applied Physics Letters, 2012).", "limits": "There is no silicon channel, gate metal or fixed charge, and the layer was put at the interface by hand. The potentials have no explicit long-range electrostatics. PET-MAD's energies favour large dipoles more than r²SCAN's do, so it probably exaggerates differences between layers. The slab's free faces can set its gap. The melt's height is fixed by an assumed volume for each oxide, which the added thickness mostly repeats.", "note": "This is one small glass. Its step scatters from glass to glass by 0.6 to 1.2 V, depending on the layer, so only the mean of many is a prediction. A state's shares are of its weight inside VASP's PAW spheres, and another division would give other shares.", "caution": "Some of these results are doubtful; see the notes after them.", "zero_of_the_shifts": "The blank only adds HfO₂ to HfO₂, which should shift nothing, yet its vacuum step lies 0.26 ± 0.05 V from that of the stack with no layer, for an unknown cause. So the zero of these shifts is unsure by about that much, and those from the blank were mostly more negative than the measured ones.", "threshold_shift_of_all_cells_V": {"mean": -0.475, "standard_error": 0.069, "cells": 128, "mean_from_the_stack_with_no_layer": -0.21}, "r2SCAN": {"vacuum_step_hafnia_less_silica_eV": -1.082, "slab_gap_eV": 4.236, "highest_filled_state_shares": {"O": 0.95, "Si": 0.0, "Hf": 0.05, "Gd": 0.0, "Dy": 0.0}, "lowest_empty_state_shares": {"O": 0.25, "Si": 0.01, "Hf": 0.16, "Gd": 0.54, "Dy": 0.04}, "threshold_shift_V": 0.334, "largest_force_left_eV_per_angstrom": 0.246, "dopants": {"Dy": {"effective_coordination_number": 5.08, "oxygen_bond_angstrom": 2.224, "share_of_its_oxygens_on_Si": 0.18, "share_of_its_oxygens_on_Hf": 0.73}, "Gd": {"effective_coordination_number": 5.18, "oxygen_bond_angstrom": 2.27, "share_of_its_oxygens_on_Si": 0.38, "share_of_its_oxygens_on_Hf": 0.65}}, "Si_O_Si_bridges": 43, "oxygens_on_one_Si": 10, "O_O_bonds": 0}, "structure_from_the_learned_potentials": {"cell_angstrom": [10.5, 10.5, 29.0], "elements": "O Si Si O Si Si O O O O O O O O Si Si O Si O O Si O Si O O O O O O O O O Si Si Si Si O Si O O O O O O O O O Si Si Si O O Si O Si Si Si O O Si O Si O O O O O O O O Si O O O O Hf O Hf Hf O O Hf O O Hf O O O O O O O O O Hf O O O O Hf Hf O Hf Hf Hf O O Hf O Hf O O Hf Hf Hf O Hf O Hf Hf O Hf O O O O O O O O O O O O Hf O O Hf O O Hf Hf O O O O Gd O O O Gd O Gd Gd O O O Gd Dy Dy O O O Gd", "tags": "00111101010010011110101010000111100000111001111110000100010111100000100121211221211121122222111212121221122221222221121211111112212111122221121211111111111111111111", "positions_angstrom": [[3.792, 8.636, 7.548], [7.759, 6.128, 5.815], [9.743, 0.993, 9.25], [7.067, 8.257, 11.719], [10.447, 8.727, 8.77], [1.536, 10.228, 10.649], [2.529, 9.743, 5.618], [3.99, 5.297, 9.737], [0.84, 8.974, 7.422], [9.679, 7.328, 8.877], [9.82, 1.981, 7.95], [0.315, 0.647, 5.93], [0.906, 8.84, 10.088], [5.934, 2.507, 5.524], [5.158, 8.145, 8.289], [7.406, 1.684, 11.308], [1.124, 8.064, 16.388], [3.165, 1.224, 9.012], [4.527, 4.013, 11.841], [5.305, 6.587, 7.906], [0.852, 9.852, 13.658], [7.894, 6.068, 7.426], [4.9, 5.388, 11.076], [7.062, 10.428, 5.478], [6.636, 3.326, 9.156], [6.581, 5.103, 5.366], [7.075, 1.338, 7.676], [5.059, 8.904, 5.241], [7.426, 7.683, 5.406], [5.108, 8.371, 9.884], [4.808, 9.16, 12.604], [6.198, 1.167, 10.326], [7.402, 4.258, 10.224], [0.003, 4.905, 5.953], [1.467, 10.311, 6.703], [2.9, 5.617, 5.748], [6.392, 8.9, 7.546], [5.436, 4.038, 5.832], [2.063, 3.696, 12.487], [4.727, 6.748, 11.974], [8.734, 1.365, 10.449], [0.161, 3.307, 5.8], [8.515, 2.015, 5.627], [6.447, 5.484, 10.636], [1.47, 10.287, 12.244], [0.658, 0.963, 10.044], [3.011, 2.567, 10.003], [1.343, 7.202, 15.034], [6.078, 1.819, 8.84], [7.073, 1.446, 6.058], [10.377, 5.223, 7.552], [4.625, 1.343, 8.256], [3.629, 8.592, 5.912], [8.761, 4.902, 9.642], [6.535, 8.962, 5.907], [9.963, 1.967, 6.33], [4.356, 5.309, 8.171], [3.748, 1.655, 12.414], [9.2, 5.596, 5.232], [3.235, 2.935, 11.613], [3.021, 10.47, 10.047], [5.495, 8.24, 11.463], [9.398, 9.973, 8.78], [1.372, 5.433, 5.28], [4.016, 4.548, 5.16], [2.956, 5.472, 7.373], [5.168, 4.098, 7.447], [2.117, 0.875, 7.777], [7.124, 1.067, 12.762], [3.246, 7.139, 5.34], [9.157, 5.873, 8.405], [8.373, 3.133, 15.928], [4.322, 7.392, 23.84], [6.118, 6.692, 18.171], [0.824, 10.206, 23.795], [6.088, 0.035, 19.678], [4.324, 1.104, 19.84], [0.824, 3.586, 22.305], [4.324, 8.838, 22.318], [9.775, 3.883, 18.155], [6.076, 5.001, 21.823], [2.591, 5.232, 19.697], [7.868, 6.367, 20.034], [7.626, 0.298, 15.445], [4.323, 3.586, 22.307], [7.865, 1.053, 19.706], [0.705, 3.407, 15.52], [6.076, 10.251, 21.833], [0.823, 4.952, 23.78], [7.821, 10.206, 23.794], [7.826, 4.953, 23.78], [2.574, 5.0, 21.824], [7.855, 3.857, 20.112], [9.538, 9.019, 18.247], [2.587, 0.048, 19.77], [7.821, 2.148, 23.836], [4.341, 6.348, 19.94], [7.821, 7.393, 23.838], [6.051, 3.949, 18.106], [6.072, 6.248, 23.41], [7.86, 7.749, 18.63], [4.321, 2.146, 23.838], [0.824, 8.84, 22.32], [0.877, 2.588, 18.498], [6.021, 10.005, 16.285], [2.574, 2.472, 22.022], [9.574, 7.725, 22.028], [7.823, 8.839, 22.318], [9.572, 10.252, 21.838], [6.062, 5.187, 19.682], [6.072, 7.725, 22.027], [2.573, 10.252, 21.835], [9.573, 6.247, 23.41], [9.572, 1.005, 23.419], [2.573, 6.248, 23.41], [0.794, 9.09, 20.167], [9.549, 5.166, 19.736], [0.823, 2.148, 23.834], [9.586, 10.463, 19.663], [6.073, 1.001, 23.416], [4.397, 9.075, 20.083], [0.816, 7.816, 18.466], [2.499, 9.176, 18.324], [2.438, 1.249, 17.883], [0.818, 1.143, 19.929], [9.861, 1.264, 17.739], [9.434, 6.476, 17.921], [9.572, 2.473, 22.024], [4.327, 10.204, 23.792], [2.603, 6.67, 18.191], [4.324, 4.952, 23.78], [1.761, 8.479, 14.021], [0.811, 3.811, 20.19], [1.142, 0.424, 14.856], [4.317, 7.773, 18.456], [9.574, 5.0, 21.822], [6.071, 2.473, 22.023], [7.822, 3.587, 22.305], [2.574, 7.726, 22.028], [4.299, 3.868, 20.139], [2.184, 4.207, 14.432], [2.573, 1.003, 23.417], [7.82, 9.076, 20.198], [0.823, 7.392, 23.839], [3.828, 3.384, 14.941], [5.978, 1.128, 17.779], [9.64, 4.837, 16.165], [0.167, 6.165, 14.715], [2.7, 6.245, 14.811], [4.501, 0.449, 15.356], [7.625, 9.474, 13.407], [0.75, 6.341, 19.862], [4.295, 2.656, 18.227], [9.574, 1.355, 15.544], [2.422, 3.9, 18.163], [6.378, 8.48, 14.915], [9.762, 9.693, 13.681], [4.402, 7.847, 14.261], [5.108, 1.937, 13.914], [7.772, 2.612, 18.112], [4.218, 8.561, 16.421], [7.538, 3.308, 11.541], [6.289, 9.144, 18.136], [2.578, 10.132, 16.336]]}, "structure_after_r2SCAN": {"cell_angstrom": [10.5, 10.5, 29.0], "elements": "O Si Si O Si Si O O O O O O O O Si Si O Si O O Si O Si O O O O O O O O O Si Si Si Si O Si O O O O O O O O O Si Si Si O O Si O Si Si Si O O Si O Si O O O O O O O O Si O O O O Hf O Hf Hf O O Hf O O Hf O O O O O O O O O Hf O O O O Hf Hf O Hf Hf Hf O O Hf O Hf O O Hf Hf Hf O Hf O Hf Hf O Hf O O O O O O O O O O O O Hf O O Hf O O Hf Hf O O O O Gd O O O Gd O Gd Gd O O O Gd Dy Dy O O O Gd", "tags": "00111101010010011110101010000111100000111001111110000100010111100000100121211221211121122222111212121221122221222221121211111112212111122221121211111111111111111111", "positions_angstrom": [[3.792, 8.636, 7.548], [7.759, 6.128, 5.815], [9.824, 0.973, 9.245], [7.194, 7.947, 11.457], [10.441, 8.7, 8.75], [1.631, 10.062, 10.602], [2.529, 9.743, 5.618], [3.971, 5.242, 9.721], [0.84, 8.974, 7.422], [9.644, 7.327, 8.87], [9.82, 1.981, 7.95], [0.315, 0.647, 5.93], [0.94, 8.717, 10.032], [5.934, 2.507, 5.524], [5.158, 8.145, 8.289], [7.507, 1.593, 11.287], [1.395, 7.454, 16.215], [3.178, 1.175, 9.01], [4.421, 3.995, 11.877], [5.305, 6.587, 7.906], [1.058, 9.272, 13.51], [7.894, 6.068, 7.426], [4.858, 5.302, 11.063], [7.062, 10.428, 5.478], [6.599, 3.283, 9.19], [6.581, 5.103, 5.366], [7.075, 1.338, 7.676], [5.059, 8.904, 5.241], [7.426, 7.683, 5.406], [5.087, 8.39, 9.865], [5.191, 9.065, 12.62], [6.315, 1.051, 10.293], [7.407, 4.192, 10.246], [0.003, 4.905, 5.953], [1.467, 10.311, 6.703], [2.9, 5.617, 5.748], [6.392, 8.9, 7.546], [5.436, 4.038, 5.832], [2.162, 3.177, 12.719], [4.72, 6.715, 11.88], [8.848, 1.425, 10.422], [0.161, 3.307, 5.8], [8.515, 2.015, 5.627], [6.417, 5.374, 10.682], [1.713, 9.917, 12.192], [0.724, 0.826, 10.082], [3.017, 2.455, 10.068], [1.713, 6.596, 14.883], [6.087, 1.771, 8.853], [7.073, 1.446, 6.058], [10.377, 5.223, 7.552], [4.625, 1.343, 8.256], [3.629, 8.592, 5.912], [8.735, 4.884, 9.632], [6.535, 8.962, 5.907], [9.963, 1.967, 6.33], [4.356, 5.309, 8.171], [4.108, 1.45, 12.282], [9.2, 5.596, 5.232], [3.349, 2.716, 11.681], [3.085, 10.354, 9.962], [5.617, 8.13, 11.367], [9.416, 9.965, 8.788], [1.372, 5.433, 5.28], [4.016, 4.548, 5.16], [2.956, 5.472, 7.373], [5.168, 4.098, 7.447], [2.117, 0.875, 7.777], [7.363, 0.835, 12.693], [3.246, 7.139, 5.34], [9.157, 5.873, 8.405], [8.562, 2.594, 15.758], [4.591, 6.784, 23.624], [6.376, 6.136, 18.034], [1.093, 9.598, 23.579], [6.333, -0.549, 19.505], [4.575, 0.507, 19.589], [1.093, 2.978, 22.089], [4.593, 8.23, 22.102], [9.985, 3.312, 17.987], [6.345, 4.393, 21.607], [2.847, 4.635, 19.504], [8.132, 5.764, 19.852], [7.788, -0.176, 15.247], [4.592, 2.977, 22.091], [8.11, 0.442, 19.514], [0.953, 2.782, 15.667], [6.344, 9.643, 21.617], [1.092, 4.343, 23.564], [8.09, 9.597, 23.578], [8.095, 4.344, 23.564], [2.843, 4.392, 21.608], [8.111, 3.257, 19.924], [9.806, 8.434, 18.061], [2.824, -0.495, 19.587], [8.09, 1.54, 23.62], [4.595, 5.739, 19.764], [8.09, 6.784, 23.622], [6.338, 3.408, 17.904], [6.341, 5.639, 23.194], [8.129, 7.166, 18.475], [4.59, 1.538, 23.622], [1.093, 8.231, 22.104], [1.106, 2.038, 18.251], [6.289, 9.437, 16.174], [2.843, 1.863, 21.807], [9.843, 7.117, 21.812], [8.092, 8.23, 22.103], [9.841, 9.643, 21.622], [6.319, 4.605, 19.495], [6.341, 7.116, 21.811], [2.842, 9.644, 21.62], [9.842, 5.638, 23.194], [9.841, 0.396, 23.203], [2.842, 5.639, 23.194], [1.039, 8.504, 19.978], [9.804, 4.582, 19.557], [1.092, 1.54, 23.618], [9.845, 9.881, 19.47], [6.342, 0.392, 23.201], [4.689, 8.485, 19.904], [1.082, 7.227, 18.308], [2.749, 8.588, 18.194], [2.659, 0.687, 17.7], [1.058, 0.568, 19.699], [10.071, 0.688, 17.564], [9.693, 5.905, 17.762], [9.841, 1.864, 21.808], [4.596, 9.596, 23.576], [2.864, 6.097, 18.034], [4.593, 4.343, 23.564], [1.978, 7.884, 13.819], [1.077, 3.212, 19.975], [1.311, -0.201, 14.744], [4.57, 7.183, 18.318], [9.843, 4.392, 21.606], [6.34, 1.864, 21.808], [8.091, 2.979, 22.089], [2.843, 7.118, 21.812], [4.555, 3.27, 19.916], [2.424, 3.674, 14.617], [2.842, 0.394, 23.202], [8.107, 8.474, 20.019], [1.092, 6.784, 23.623], [4.055, 2.724, 15.064], [6.232, 0.545, 17.564], [9.798, 4.313, 16.01], [0.686, 5.388, 14.59], [3.128, 5.734, 14.745], [4.714, -0.263, 15.16], [7.814, 9.094, 13.196], [1.004, 5.745, 19.669], [4.541, 2.115, 17.928], [9.784, 0.829, 15.369], [2.642, 3.363, 17.939], [6.706, 7.946, 14.768], [9.978, 9.078, 13.444], [4.675, 7.494, 14.166], [5.35, 1.344, 13.884], [8.018, 2.03, 17.961], [4.536, 8.004, 16.363], [7.545, 3.22, 11.557], [6.62, 8.58, 17.979], [2.791, 9.562, 16.21]]}, "notes_on_the_results": {"known_limit": "Where our DFT code holds a lanthanide's 4f shell in the core, it uses pslibrary's PAW files with an added f projector. That projector was set by agreement with VASP, so a repeat in VASP isn't wholly independent. "}, "run_times": ["melt and quench of 2 cells with the learned potential PET-MAD, 64 runs (164 atoms): 1,963 to 4,196 s each on 4 vCPUs (AMD EPYC, Intel Xeon).", "r²SCAN relaxation in VASP, 128 runs (164 atoms): 984 to 3,728 s each on 16 vCPUs (AMD EPYC, Intel Xeon).", "HSE06 single point in VASP, 4 runs (164 atoms): 1,331 to 1,927 s each on 16 vCPUs (AMD EPYC, Intel Xeon)."]}